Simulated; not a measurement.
{"material": "amorphous SiO₂/largely crystalline HfO₂ with an oxide layer of 75% W and 25% Ce", "family": "dipole layers between amorphous silica and largely crystalline hafnia", "design": {"dopant": "W", "codopant": "Ce", "share": 25}, "added_cations_1e14_per_cm2": {"Ce": 1.81, "W": 5.44}, "method": "Learned potentials made this structure. NEP89 quenched the two films, and PET-MAD relaxed them, and then, with every mass set to 25 u, melted the middle of the stack at 5000 K, held it at 3200 K for 4.5 ps, cooled it to 1400 K in 9 ps and then to 100 K, and relaxed it. r²SCAN at 500 eV (PAW, Γ point, dipole correction) then relaxed it for up to 12 steps, towards 0.12 eV/Å. Atoms tagged 0 stayed where the potentials put them, and those tagged 2 moved as one body. The undoped stacks' and crystalline oxides' values were calculated beforehand in the DFT code, with the same PAW files. A threshold shift is the vacuum step of a blank, which is the same stack with a layer of HfO₂, less this stack's.", "check_against_measurements": "This method missed its check: for six elements, differences between mean shifts were 0.32 V off, where 0.25 was allowed and predicting no change gives 0.44. That supports a large change's direction, and not its size. The other quantities are unchecked. No measured shift was compared for Ce. No measured shift was compared for W.", "limits": "There is no silicon channel, gate metal or fixed charge, and the layer was put at the interface by hand. The potentials have no explicit long-range electrostatics. PET-MAD's energies favour large dipoles more than r²SCAN's do, so it probably exaggerates differences between layers. The slab's free faces can set its gap. The melt's height is fixed by an assumed volume for each oxide, which the added thickness mostly repeats.", "note": "This is one small glass. Its step scatters from glass to glass by 0.6 to 1.2 V, depending on the layer, so only the mean of many is a prediction. A state's shares are as the DFT code divides it among the atoms, and another division would give other shares.", "zero_of_the_shifts": "The blank only adds HfO₂ to HfO₂, which should shift nothing, yet its vacuum step lies 0.26 ± 0.05 V from that of the stack with no layer, for an unknown cause. So the zero of these shifts is unsure by about that much, and those from the blank were mostly more negative than the measured ones.", "threshold_shift_of_all_cells_V": {"mean": -0.38, "standard_error": 0.066, "cells": 123, "mean_from_the_stack_with_no_layer": -0.108}, "r2SCAN": {"vacuum_step_hafnia_less_silica_eV": -1.458, "slab_gap_eV": 1.293, "highest_filled_state_shares": {"Si": 0.0, "O": 0.95, "Hf": 0.04, "W": 0.0, "Ce": 0.0}, "lowest_empty_state_shares": {"Si": 0.0, "O": 0.04, "Hf": 0.0, "W": 0.0, "Ce": 0.95}, "threshold_shift_V": -0.944, "largest_force_left_eV_per_angstrom": 0.176, "dopants": {"Ce": {"effective_coordination_number": 4.41, "oxygen_bond_angstrom": 2.186, "share_of_its_oxygens_on_Si": 0.2, "share_of_its_oxygens_on_Hf": 0.5}, "W": {"effective_coordination_number": 4.55, "oxygen_bond_angstrom": 1.836, "share_of_its_oxygens_on_Si": 0.12, "share_of_its_oxygens_on_Hf": 0.5}}, "Si_O_Si_bridges": 45, "oxygens_on_one_Si": 6, "O_O_bonds": 0}, "structure_from_the_learned_potentials": {"cell_angstrom": [10.5, 10.5, 30.0], "elements": "Si O O O O O Si Si Si O O Si O O O O Si O Si O O Si Si O O O Si O O Si O O Si Si O Si O Si O O Si Si Si O O O O O Si O O O O O O O O O Si O O O Si O Si O Si O O O Si O Hf Hf Hf O O O O O O O O O O O O Hf Hf Hf O O Hf Hf Hf O Hf Hf O Hf Hf O O O O O Hf O O O Hf Hf O Hf O O O Hf O Hf O O O O O O O O Hf O O O O O O Hf Hf Hf O Hf O O O O W O O O O O W O O O O O O O W O O O W O O W W O O Ce O O Ce O", "tags": "111000101110100101011000000101000111100011001001010100101011011010010101222211222112211111121122212121211122111121112212211112222212212122211122111111111111111111111111111111", "positions_angstrom": [[9.651, 6.126, 10.761], [9.003, 5.132, 9.669], [7.544, 9.611, 9.671], [1.648, 9.165, 5.436], [3.771, 7.743, 5.058], [7.476, 1.032, 5.698], [2.484, 2.329, 11.629], [8.667, 5.42, 8.112], [10.106, 6.428, 13.589], [1.748, 0.977, 12.04], [5.327, 3.778, 11.029], [5.131, 8.196, 5.845], [9.959, 10.304, 12.576], [7.151, 5.95, 7.992], [3.136, 3.356, 7.001], [6.227, 7.586, 10.724], [9.757, 3.975, 6.089], [9.4, 5.728, 12.31], [4.71, 3.02, 6.973], [3.543, 1.979, 10.432], [2.056, 4.481, 9.014], [0.182, 9.459, 6.052], [2.316, 7.725, 5.754], [6.136, 0.165, 7.721], [9.752, 8.157, 5.714], [8.655, 4.036, 7.278], [6.038, 0.501, 6.161], [4.94, 9.723, 9.999], [9.465, 2.635, 5.284], [1.832, 4.866, 10.565], [4.958, 1.707, 6.035], [1.26, 6.576, 5.335], [10.224, 6.617, 5.899], [4.747, 8.28, 10.695], [5.508, 8.126, 16.464], [5.059, 2.49, 10.086], [9.607, 7.943, 13.76], [5.891, 5.716, 7.003], [1.317, 1.88, 8.302], [0.708, 3.971, 6.806], [6.22, 10.49, 9.332], [4.307, 4.405, 12.153], [0.189, 0.71, 8.461], [9.818, 6.382, 7.471], [7.697, 9.054, 12.276], [0.458, 9.828, 7.627], [9.933, 0.17, 5.336], [6.227, 1.368, 10.195], [9.016, 1.282, 6.052], [1.352, 3.443, 11.212], [6.062, 6.858, 5.829], [0.214, 0.21, 10.035], [9.345, 1.273, 7.673], [4.539, 5.926, 7.894], [3.659, 7.537, 9.749], [2.402, 7.455, 7.364], [2.363, 9.28, 14.3], [9.585, 5.311, 5.161], [0.737, 10.296, 11.562], [3.192, 5.329, 11.345], [4.741, 8.423, 7.415], [4.136, 8.294, 12.202], [8.894, 9.345, 13.331], [5.104, 2.772, 8.517], [7.63, 8.435, 10.789], [5.697, 9.625, 5.338], [1.774, 3.389, 7.872], [0.764, 6.076, 10.595], [5.662, 4.224, 6.403], [5.084, 5.159, 13.307], [3.788, 7.325, 8.171], [8.974, 7.579, 10.492], [4.354, 4.665, 24.502], [7.854, 9.917, 24.521], [6.103, 2.0, 23.406], [7.854, 0.885, 23.128], [2.517, 4.748, 21.171], [9.596, 2.604, 21.24], [6.105, 8.623, 24.89], [4.355, 3.412, 22.918], [7.857, 8.667, 22.935], [7.53, 2.752, 12.893], [5.997, 7.28, 21.202], [6.101, 5.812, 24.935], [6.1, 0.566, 24.942], [7.21, 4.824, 19.897], [6.837, 10.351, 17.368], [6.184, 6.459, 19.331], [4.545, 8.983, 20.8], [5.491, 6.085, 15.111], [1.245, 10.361, 18.804], [4.354, 0.884, 23.12], [2.207, 6.151, 19.687], [0.862, 3.531, 20.784], [4.353, 9.919, 24.518], [0.853, 0.886, 23.121], [0.853, 4.666, 24.508], [4.336, 4.166, 17.746], [4.356, 8.664, 22.934], [0.638, 1.79, 17.276], [7.852, 4.664, 24.506], [9.67, 7.594, 21.33], [2.603, 0.569, 24.938], [2.638, 5.366, 17.748], [5.958, 2.538, 21.361], [0.647, 7.496, 16.432], [2.605, 7.255, 23.415], [9.6, 3.373, 24.881], [5.876, 2.607, 17.138], [0.768, 10.436, 16.335], [4.229, 3.693, 20.92], [0.798, 8.987, 20.8], [9.606, 8.625, 24.891], [8.054, 8.819, 20.742], [4.404, 0.114, 16.147], [4.633, 7.946, 18.982], [7.854, 6.14, 23.122], [9.603, 2.003, 23.41], [2.724, 10.063, 20.909], [9.605, 7.256, 23.416], [2.605, 5.813, 24.936], [2.808, 8.693, 17.125], [9.437, 9.16, 17.743], [9.602, 10.028, 20.621], [4.122, 2.719, 19.202], [2.605, 3.373, 24.873], [0.849, 3.413, 22.924], [9.605, 0.568, 24.942], [2.604, 2.002, 23.404], [7.853, 3.413, 22.921], [2.814, 1.7, 17.295], [9.603, 5.813, 24.936], [0.855, 6.138, 23.122], [2.597, 7.483, 21.217], [0.854, 8.663, 22.934], [7.72, 3.177, 20.76], [0.854, 9.92, 24.517], [6.104, 7.255, 23.414], [6.102, 3.371, 24.875], [2.77, 1.078, 19.513], [5.171, 1.923, 14.394], [0.505, 5.146, 19.762], [4.355, 6.138, 23.117], [2.604, 8.625, 24.888], [3.675, 1.818, 15.63], [1.516, 8.868, 11.821], [9.183, 1.775, 17.561], [3.718, 3.744, 15.816], [5.594, 5.622, 17.231], [0.804, 3.494, 16.306], [6.806, 2.787, 14.431], [8.279, 9.82, 14.745], [7.351, 1.854, 19.272], [1.087, 7.868, 19.089], [7.832, 1.836, 15.551], [1.263, 6.6, 13.42], [4.371, 10.398, 18.893], [2.651, 2.235, 21.259], [2.608, 7.98, 13.264], [2.335, 1.537, 14.652], [4.418, 5.269, 19.617], [7.138, 7.066, 14.893], [7.338, 1.546, 17.508], [3.565, 6.919, 14.544], [1.159, 2.416, 19.136], [4.424, 9.228, 17.417], [0.672, 8.987, 17.446], [6.279, 9.854, 20.897], [7.568, 7.816, 18.966], [7.848, 8.428, 16.292], [6.761, 4.432, 15.099], [3.4, 3.14, 12.72], [1.491, 5.351, 15.795], [10.04, 5.504, 14.89]]}, "structure_after_r2SCAN": {"cell_angstrom": [10.5, 10.5, 30.0], "elements": "Si O O O O O Si Si Si O O Si O O O O Si O Si O O Si Si O O O Si O O Si O O Si Si O Si O Si O O Si Si Si O O O O O Si O O O O O O O O O Si O O O Si O Si O Si O O O Si O Hf Hf Hf O O O O O O O O O O O O Hf Hf Hf O O Hf Hf Hf O Hf Hf O Hf Hf O O O O O Hf O O O Hf Hf O Hf O O O Hf O Hf O O O O O O O O Hf O O O O O O Hf Hf Hf O Hf O O O O W O O O O O W O O O O O O O W O O O W O O W W O O Ce O O Ce O", "tags": "111000101110100101011000000101000111100011001001010100101011011010010101222211222112211111121122212121211122111121112212211112222212212122211122111111111111111111111111111111", "positions_angstrom": [[9.608, 6.199, 10.748], [8.989, 5.157, 9.681], [7.509, 9.648, 9.642], [1.648, 9.165, 5.436], [3.771, 7.743, 5.058], [7.476, 1.032, 5.698], [2.391, 2.32, 11.558], [8.667, 5.42, 8.112], [9.936, 6.645, 13.624], [1.687, 0.97, 11.994], [5.226, 3.79, 11.029], [5.131, 8.196, 5.845], [9.858, 10.407, 12.532], [7.151, 5.95, 7.992], [3.136, 3.356, 7.001], [6.181, 7.612, 10.701], [9.757, 3.975, 6.089], [9.282, 5.951, 12.314], [4.71, 3.02, 6.973], [3.47, 1.988, 10.375], [2.058, 4.494, 9.022], [0.182, 9.459, 6.052], [2.316, 7.725, 5.754], [6.136, 0.165, 7.721], [9.752, 8.157, 5.714], [8.655, 4.036, 7.278], [6.038, 0.501, 6.161], [4.892, 9.743, 9.953], [9.465, 2.635, 5.284], [1.786, 4.884, 10.567], [4.958, 1.707, 6.035], [1.26, 6.576, 5.335], [10.224, 6.617, 5.899], [4.705, 8.313, 10.668], [5.244, 8.381, 16.525], [4.999, 2.496, 10.079], [9.427, 8.151, 13.878], [5.891, 5.716, 7.003], [1.317, 1.88, 8.302], [0.708, 3.971, 6.806], [6.183, 10.52, 9.325], [4.209, 4.352, 12.18], [0.189, 0.71, 8.461], [9.818, 6.382, 7.471], [7.628, 9.1, 12.213], [0.458, 9.828, 7.627], [9.933, 0.17, 5.336], [6.164, 1.376, 10.229], [9.016, 1.282, 6.052], [1.27, 3.451, 11.164], [6.062, 6.858, 5.829], [0.14, 0.229, 10.018], [9.345, 1.273, 7.673], [4.539, 5.926, 7.894], [3.634, 7.524, 9.748], [2.402, 7.455, 7.364], [2.34, 9.373, 14.24], [9.585, 5.311, 5.161], [0.633, 10.334, 11.535], [3.116, 5.351, 11.436], [4.741, 8.423, 7.415], [4.042, 8.385, 12.148], [8.749, 9.519, 13.295], [5.104, 2.772, 8.517], [7.586, 8.463, 10.737], [5.697, 9.625, 5.338], [1.774, 3.389, 7.872], [0.724, 6.094, 10.62], [5.662, 4.224, 6.403], [5.058, 4.888, 13.451], [3.788, 7.325, 8.171], [8.939, 7.639, 10.401], [3.981, 5.077, 24.468], [7.482, 10.329, 24.486], [5.731, 2.412, 23.371], [7.481, 1.297, 23.094], [2.172, 5.086, 21.118], [9.234, 2.994, 21.2], [5.733, 9.035, 24.855], [3.982, 3.824, 22.883], [7.485, 9.078, 22.901], [7.354, 3.2, 12.901], [5.632, 7.672, 21.182], [5.729, 6.224, 24.9], [5.728, 0.978, 24.907], [6.964, 5.309, 19.953], [6.489, 10.678, 17.416], [5.847, 6.838, 19.33], [4.155, 9.347, 20.781], [5.315, 6.345, 15.174], [0.905, 10.664, 18.594], [3.981, 1.296, 23.086], [1.905, 6.47, 19.656], [0.513, 3.855, 20.711], [3.981, 10.331, 24.483], [0.481, 1.298, 23.087], [0.481, 5.078, 24.473], [4.045, 4.446, 17.729], [3.984, 9.076, 22.899], [0.311, 1.859, 17.22], [7.48, 5.076, 24.471], [9.297, 7.991, 21.282], [2.231, 0.981, 24.904], [2.333, 5.605, 17.744], [5.624, 2.93, 21.299], [0.648, 7.624, 16.357], [2.233, 7.666, 23.38], [9.228, 3.785, 24.846], [5.423, 2.887, 17.048], [0.428, 10.55, 16.164], [3.867, 4.004, 20.882], [0.383, 9.304, 20.757], [9.234, 9.037, 24.856], [7.651, 9.226, 20.711], [4.23, 0.388, 16.106], [4.237, 8.256, 18.982], [7.482, 6.552, 23.088], [9.23, 2.415, 23.375], [2.3, 10.404, 20.836], [9.233, 7.668, 23.381], [2.233, 6.225, 24.901], [2.562, 9.064, 17.061], [9.191, 9.081, 17.53], [9.231, 10.385, 20.461], [3.735, 3.025, 19.165], [2.232, 3.785, 24.839], [0.477, 3.824, 22.889], [9.232, 0.98, 24.908], [2.231, 2.414, 23.369], [7.481, 3.825, 22.886], [2.496, 1.904, 17.235], [9.231, 6.225, 24.901], [0.483, 6.549, 23.087], [2.242, 7.829, 21.192], [0.482, 9.075, 22.899], [7.384, 3.61, 20.732], [0.481, 10.332, 24.482], [5.732, 7.667, 23.379], [5.73, 3.783, 24.84], [2.39, 1.406, 19.454], [4.924, 2.286, 14.397], [0.191, 5.48, 19.682], [3.983, 6.55, 23.082], [2.231, 9.037, 24.853], [3.45, 2.072, 15.615], [1.377, 8.888, 11.785], [8.837, 1.776, 17.393], [3.353, 4.024, 15.817], [5.315, 5.919, 17.227], [0.468, 3.596, 16.289], [6.468, 3.353, 14.34], [8.058, 10.151, 14.608], [7.068, 2.486, 19.072], [0.812, 8.196, 19.038], [7.378, 2.259, 15.496], [1.09, 6.771, 13.468], [4.024, 10.718, 18.884], [2.278, 2.582, 21.214], [2.496, 8.073, 13.187], [2.164, 1.708, 14.588], [4.145, 5.564, 19.598], [6.779, 7.511, 14.75], [6.991, 1.888, 17.38], [3.492, 6.96, 14.38], [0.755, 2.661, 19.082], [4.171, 9.556, 17.426], [0.466, 9.127, 17.309], [5.883, 10.246, 20.87], [7.162, 8.26, 18.954], [7.493, 8.857, 16.183], [6.763, 4.896, 15.228], [3.275, 3.108, 12.667], [1.226, 5.41, 15.8], [9.791, 5.703, 14.902]]}, "run_times": ["melt and quench of 2 cells with the learned potential PET-MAD, 64 runs (174 atoms): 2,205 to 5,605 s each on 4 vCPUs (AMD EPYC, Intel Xeon).", "r²SCAN relaxation, 128 runs (174 atoms): 479 to 16,549 s each on 16 vCPUs (AMD EPYC, Intel Xeon).", "HSE06 single point, 4 runs (174 atoms): 662 to 1,140 s each on 16 vCPUs (AMD EPYC, Intel Xeon)."]}